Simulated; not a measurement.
{"formula": "NaNp2F9", "space_group": "Pnma", "property": "effective masses", "method": {"name": "r²SCAN without spin–orbit coupling or phonons, as the bare bands' conductivity masses, averaged over each edge's carriers at 300 K", "program": "The DFT code and BoltzTraP2 26.3.1"}, "notes": ["A carrier's mass is the harmonic mean over directions.", "The distance to the next band is the least at one k-point, among the states within 0.1 eV of the edge.", "A density-of-states mass is that of one band with both spins which would hold as many carriers.", "The moments are held in their order, which a real crystal may have lost at 300 K. Another order, even of nearly the same energy, can halve or double a heavy mass.", "Values are capped at 50 mₑ. A heavier mass is only rough, and the interpolation's noise can make it far too light.", "In reality an actinide's 5f bands are much changed by spin–orbit coupling and by correlation, which are left out, so the figures for any edge that is made of them are only a rough guide.", "The remaining notes are on the crystal's structure and ground state.", "A partly filled 5f shell has several states in r²SCAN, and a calculation can end in one that is up to 0.1 eV per atom above the lowest, with another gap and another ranking of the magnetic orders.", "The ground state's moments on neptunium are the spins alone, without the orbital moments that spin–orbit coupling brings. The real moments on neptunium, and their order, may be quite different, or they may vanish.", "r²SCAN puts the filled 5f levels of neptunium too high and the empty ones too low, so the real gap may be much wider than r²SCAN's, as it was by 1.5 to 2 eV in our tests of three dioxides.", "With spin–orbit coupling a gap in r²SCAN is usually too narrow, so it needn't be nearer the real one than the gap without.", "r²SCAN can choose the wrong magnetic order, or give one to a crystal that really has none."], "caution": "Some of these results are doubtful; see the notes after them.", "values": {"electron_mass_mₑ": 16, "electron_masses_by_direction_mₑ": {"along c": 11, "along a": 18, "along b": 22}, "electron_density_of_states_mass_mₑ": 8.2, "effective_density_of_conduction_states_at_300_K_per_cm3": 5.8e+20, "conduction_bottom_at": "Γ", "distance_to_the_next_conduction_band_of_its_spin_eV": 0.0, "distance_to_the_conduction_bottom_of_the_other_spin_eV": 0.96, "hole_mass_mₑ": 18, "hole_masses_by_direction_mₑ": {"along a": 9.2, "along c": 19, "along b": "over 50"}, "hole_density_of_states_mass_mₑ": 12, "effective_density_of_valence_states_at_300_K_per_cm3": 1e+21, "valence_top_at": "Γ", "distance_to_the_next_valence_band_of_its_spin_eV": 0.0, "distance_to_the_valence_top_of_the_other_spin_eV": 2.59}, "structure": {"cell": {"a": 8.678, "b": 11.163, "c": 6.864}, "sites": [["Na", "4c", 0.1128, 0.25, 0.213], ["Np", "8d", 0.167, 0.0486, 0.6692], ["F", "4c", 0.1664, 0.25, 0.659], ["F", "8d", 0.0044, 0.6049, 0.5781], ["F", "8d", 0.0742, 0.5775, 0.2039], ["F", "8d", 0.1993, 0.1028, 0.9854], ["F", "8d", 0.216, 0.6103, 0.8627]], "relaxed_in": "r²SCAN", "starting_structure": "a measured one from the Crystallography Open Database"}, "ground_state": {"method": "r²SCAN", "program": "dft", "energy_above_hull_meV_per_atom": 0, "magnetic_order": "ferromagnetic", "kind_of_order_is_decided_in_this_method": false}, "notes_on_the_results": {"notes": ["Holes, whose edge lies at Γ: 9.25 mₑ along a, 18.9 along c and 130 along b, with a harmonic mean of 17.8. Their density-of-states mass, that of one band with both spins which would hold as many carriers as all their valleys do, is 11.6 mₑ. At the edge's own wavevector, the next band of its spin lies 0.02 eV lower. Among the states within 0.1 eV of the edge, that vertical distance falls to zero. The other spin's edge lies about 2.59 eV lower.", "The gap of these bands, 1.42 eV, is well under HSE06's, 3.73, so their edges may be other states than the real ones, or have other shapes.", "A check of the slopes at some points suggests that the interpolation makes the holes about 11% too heavy.", "The remaining notes are on the crystal's structure and ground state.", "The crystal's relaxation moved far from the starting structure.", "The magnetic order is undecided, since the lowest states are too close to rank with confidence.", "The gap depends on the order: in r²SCAN and on the same k-points, another state, with opposed spins and no net moment, has a gap that is 0.15 eV wider.", "The ground state's band edges weren't searched for again with spin–orbit coupling, so its gap with that may be too wide."], "on_the_method": {"known_error": "We have no test on magnets or on bands as narrow as its electrons' and holes', whose masses depend strongly on the functional, and whose real carriers often hop as small polarons."}}, "run_times": {"this_property": ["r²SCAN single point with band energies, 8 runs (48 atoms, 72 k-points, spin-polarised): from 2.5 min (bands at 1 k-point) to 8.0 min (bands at 115 k-points) on 16 vCPUs (AMD EPYC), summing to 43 min.", "BoltzTraP2, band interpolation and Boltzmann transport (48 atoms, 48 bands, 179 irreducible k-points): 7 s on 4 vCPUs (AMD EPYC).", "Together these used 12 vCPU-hours."]}}